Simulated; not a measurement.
{"formula": "Fr2KMoCl6", "space_group": "Fm-3m", "property": "magnetocrystalline anisotropy and orbital moments", "method": {"name": "r²SCAN with spin–orbit coupling, in the projected form, by second variation", "program": "dft", "known_error": "On insulators with first-row d³ or high-spin d⁵ ions in our tests, it missed the measured anisotropy by up to 0.35 meV per magnetic atom. On eight of those in the DFT code, second variation missed by up to 0.13 meV, which was half of that crystal's measured value, and gave the wrong sign for one with a tiny anisotropy. r²SCAN has no unique form for spins that can tilt. On 60 random magnets with small cells, in the DFT code but with older PAW data and coarser k-meshes, the spin–orbit part in its multicollinear form, which we trust less, differed from the projected form's by a median of 21%, and had the other sign for 6. In the projected form, second variation came within 10% of self-consistent runs for 56 of the 58 of those that had both."}, "notes": ["Spin–orbit coupling is added to the collinear state by second variation. In r²SCAN the spin moments within atomic spheres are Mo ±2.07 μB. This calculation leaves out the U, so its moments and gap differ from the ground state's. Without spin–orbit coupling, and on a rough k-mesh, the gap is about 2.6 eV.", "With so heavy an element, second variation can be a third off a self-consistent result.", "With 4d and 5d ions we have set three insulators against measurements, whose sizes are uncertain by a factor of two or three. For SrRu₂O₆ and NaOsO₃ r²SCAN gave the measured easy axis, but a smaller size, by up to about five times, or fifteen with canting left out. For (NH₄)₂ReF₆, with rubidium standing in for its ammonium, it gave about twice the size that a powder's susceptibility suggests, and the other sign.", "The anisotropy is for 0 K, and includes the dipolar energy. We haven't tested the orbital moments against measurements.", "The remaining notes are on the crystal's structure and ground state.", "Nearly all the compounds of Fr from which the hull is built are copies of like elements' compounds, so a missing competing phase is likelier than usual.", "r²SCAN+U+rVV10 can choose the wrong magnetic order, or give one to a crystal that really has none."], "caution": "The crystal's structure or ground state is in some doubt; see the notes after the results.", "values": {"anisotropy_constant_MJ_per_m3": 0.0002, "anisotropy_energy_meV_per_magnetic_atom": 0.0004, "easy_axis": "c", "direction_is_clear_of_the_known_error": false, "orbital_moments_μB": {"spins along c": {"Mo": -0.053}, "spins along a": {"Mo": -0.052}}}, "structure": {"cell": {"a": 10.8}, "sites": [["Fr", "8c", 0.25, 0.25, 0.25], ["K", "4a", 0, 0, 0], ["Mo", "4b", 0.5, 0.5, 0.5], ["Cl", "24e", 0.2717, 0, 0]], "relaxed_in": "r²SCAN+U+rVV10 (U = 2.7 eV on Mo)", "starting_structure": "a guess, made by putting other elements into another crystal's structure, with its cell estimated from like compounds, by learned potentials and a fit to DFT's volumes"}, "ground_state": {"method": "r²SCAN+U+rVV10", "program": "dft", "energy_above_hull_meV_per_atom": 0, "magnetic_order": "antiferromagnetic"}, "notes_on_the_results": {"notes": ["In the calculated order, spins are opposed in 2/3 of the Mo–Mo pairs at 7.64 Å and in none at 10.80 Å. The real crystal's pattern can be another.", "The easy axis comes out as c. Spins at right angles to it, along a, cost 0.0004 meV per magnetic atom more, so K = 0.0002 MJ/m³, to within about 0.0001 from the k-points and their smearing. K is too near its error, so which direction is easier isn't settled. The order has less symmetry than the crystal, and this is for the domain whose spins are reversed by the shortest step along [011] and kept by that along [110].", "In meV per magnetic atom, the energy along a less that along c is made of +0.0054 from spin–orbit coupling in second variation and −0.0050 from the dipolar fields between the atoms (without a sample's shape). Half the change in each element's spin–orbit energy is Fr +0.0006, K +0.0000, Mo +0.0044, Cl +0.0003. That splits what two elements cause together equally between them, and would add up to the first part if second order were exact.", "Orbital moments are means over a site's atoms, projected on orthogonalised (Löwdin) atomic orbitals, in second variation, and positive where parallel to the atom's spin.", "The dipolar part is summed over the spin density of the run without spin–orbit coupling. It leaves out each atom's field on itself, taking an atom to be all the points that lie nearest to it.", "In its projected form, r²SCAN sees the spin density only along the direction that is being tested, so a tilt of the spins away from that direction has no exchange field.", "The finest k-mesh has 216 points, with a smearing of 0.05 eV. The directions are compared by their free energies at that smearing. The PAW data and the cutoff, of 495 eV, are the defaults of the DFT code.", "The remaining notes are on the crystal's structure and ground state.", "The spins lie 7.6 Å or more apart and hardly couple, so they would be paramagnetic at all but the lowest temperatures.", "The gap in r²SCAN+U+rVV10 may be too narrow, but a U on Mo or W can also open a gap in a crystal that is really a metal."]}, "run_times": {"this_property": ["r²SCAN single point (20 atoms, 3×3×3 k-mesh, spin-polarised): 16 s on 8 vCPUs (Intel Xeon).", "NumPy and SciPy, dipolar sum over the spin density: 23 s on 8 vCPUs (Intel Xeon).", "r²SCAN single point with force-theorem magnetic anisotropy, continued from the converged state (20 atoms, 3×3×3 k-mesh, 6×6×6 k-mesh for the non-self-consistent bands, spin-polarised): 2.2 min on 8 vCPUs (Intel Xeon).", "Together these used 23 vCPU-minutes."]}}